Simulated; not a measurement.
{"formula": "BaMo6Te6", "space_group": "P-6", "property": "orbital make-up of the electronic states", "method": {"name": "r²SCAN+rVV10, with Löwdin's projections of the states", "program": "our DFT code", "known_error": "In our tests on 61 crystals, our DFT code and VASP agreed within 0.05 eV on a centre and 1 point on a share nine times in ten, but another choice of orbitals often changes a share by 10 to 60% of itself, and typically moves a centre by 0.1 eV, or by 0.3 for an early metal's d and 0.7 for a metal's p."}, "notes": ["Our DFT code projects the states on free atoms' orbitals, made orthogonal by Löwdin's method, and our own script averages over energy, so counts and shares are approximate.", "A shell's centre is the mean energy of the middle 80% of its filled states, over all its element's atoms, and its marks are the means around their 10% and 90% points. Its count includes its share of the bonds, so a formally empty shell has one too.", "Energies are from the Fermi level, and states are counted down to −17 eV. A shell may have gaps between its marks, so its centre is a mean and needn't be a level. Weight in a distant band can pull a mark far out, and the centre too.", "Densities of states are of both spins, and are converged to about 5%, except beside narrow peaks and in dips. Those at the Fermi level are averaged over about 0.1 eV, so beside a steep edge they take in its tail.", "The rest of the states lies in shells that aren't named, such as most elements' outer s, or in no orbital, as between the atoms. Most metals' empty p shells aren't projected on, so their neighbours' counts and shares take in part of that weight.", "The empty d shell of Ba is projected on for the shares, and not for the counts.", "The d shell of Ba is wide enough to take in part of the neighbours' states, so its weight at the Fermi level can be too high.", "These states are calculated without spin–orbit coupling, which would split Ba 5p and Te 5p."], "caution": "The crystal's structure or ground state is in some doubt; see the notes after the results.", "values": {"filled_shells": {"Ba 5p": {"electrons_per_atom": 6.0, "centre_eV": -14.45, "lower_mark_eV": -14.6, "upper_mark_eV": -13.7}, "Mo 4d": {"electrons_per_atom": 5.2, "centre_eV": -3.08, "lower_mark_eV": -5.6, "upper_mark_eV": -1.4}, "Te 5s": {"electrons_per_atom": 1.8, "centre_eV": -11.96, "lower_mark_eV": -12.5, "upper_mark_eV": -8.3}, "Te 5p": {"electrons_per_atom": 4.5, "centre_eV": -3.47, "lower_mark_eV": -5.4, "upper_mark_eV": -1.5}}, "states_at_the_fermi_level_per_eV_per_atom": 0.15, "mean_states_per_eV_per_atom_in_ranges_from_the_fermi_level": {"−1.5 to 0 eV": 0.35, "−0.3 to 0 eV": 0.062, "0 to 0.3 eV": 0.34, "0 to 1.5 eV": 0.76}, "shares_at_the_fermi_level_percent": {"Mo 4d": 73, "Te 5p": 14, "Ba 5d": 8, "the rest": 4}, "states_at_the_fermi_level_per_eV_per_atom_of_its_element": {"Ba 5d": 0.15, "Mo 4d": 0.24, "Te 5s": 0.001, "Te 5p": 0.046}}, "structure": {"cell": {"a": 9.45, "c": 4.59}, "sites": [["Ba", "1a", 0, 0, 0], ["Mo", "3j", 0.192, 0.4923, 0], ["Mo", "3k", 0.1583, 0.6354, 0.5], ["Te", "3j", 0.4065, 0.3646, 0], ["Te", "3k", 0.0244, 0.2946, 0.5]], "relaxed_in": "r²SCAN+rVV10", "starting_structure": "a calculated one from the Alexandria database"}, "ground_state": {"method": "r²SCAN+rVV10", "program": "our DFT code", "energy_above_hull_meV_per_atom": 0, "magnetic_order": "none"}, "notes_on_the_results": {"notes": ["Within 1.5 eV of the Fermi level the density of states, per eV and atom and averaged over about 0.1 eV, is highest (1.43) at +1.05 eV. It stays above half of that from +0.68 to +1.43 eV. Within 1.5 eV of the Fermi level it is lowest (0.050) at −0.25 eV.", "The remaining notes are on the crystal's structure and ground state.", "The ground state's bands, in r²SCAN+rVV10, touch or overlap only slightly, and that functional can close a real gap."]}, "run_times": {"this_property": ["Our DFT code, r²SCAN+rVV10 single point with density of states, 2 runs (13 atoms, 112 k-points, 896-point k-mesh for the density of states): 64 to 65 s each on 16 vCPUs (AMD EPYC).", "Of these, the runs added for the analysis of the shells (methods run: r²SCAN+rVV10) used 17 vCPU-minutes.", "Of these, the runs added for the analysis of the Fermi level (methods run: r²SCAN+rVV10) used 17 vCPU-minutes.", "A calculation may also rest on runs that weren't added for it."]}}